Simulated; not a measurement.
{"formula": "LiYMg2S4", "space_group": "P2/m", "property": "band gap", "method": {"name": "HSE06, without phonons or spin–orbit coupling, but for the values that name the coupling", "program": "dft", "known_error": "In our tests on 150 semiconductors to which it gave 1 to 4 eV, HSE06 missed the measured gap by 0.3 eV on average, and was up to about 1 eV too narrow in ionic ones."}, "structure": {"cell": {"a": 6.446, "b": 3.806, "c": 6.502, "beta": 108.39}, "sites": [["Li", "1a", 0, 0, 0], ["Y", "1e", 0.5, 0.5, 0], ["Mg", "1f", 0, 0.5, 0.5], ["Mg", "1g", 0.5, 0, 0.5], ["S", "2m", 0.2424, 0, 0.7431], ["S", "2n", 0.2543, 0.5, 0.2662]], "relaxed_in": "r²SCAN", "starting_structure": "a calculated one from the Alexandria database"}, "values": {"band_gap_eV": 2.72, "gap_type": "direct", "valence_top_at": "Γ", "conduction_bottom_at": "Γ", "least_direct_gap_eV": 2.72, "band_gap_with_spin_orbit_eV": 2.71}, "ground_state": {"method": "r²SCAN", "program": "dft", "energy_above_hull_meV_per_atom": 26, "band_gap_eV": 2.17, "magnetic_order": "none"}, "notes_on_the_results": {"notes": ["The gap with spin–orbit coupling is HSE06's, less the 0.01 eV that the coupling takes from the gap in r²SCAN on this structure."]}, "run_times": {"this_property": ["HSE06 single point with band energies (8 atoms, 54 k-points, bands at 4 k-points): 15 s on 16 vCPUs (Intel Xeon).", "r²SCAN+SOC single point with band energies (8 atoms, 54 k-points, with a search for the band edges over many further k-points): 8 s on 16 vCPUs (Intel Xeon).", "Together these used 6.1 vCPU-minutes.", "Of these, the runs added for a study of the band edges with spin–orbit coupling (methods run: r²SCAN+SOC) used 2.1 vCPU-minutes.", "A calculation may also rest on runs that weren't added for it."]}}